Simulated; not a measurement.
{"formula": "FeGe", "space_group": "P2_13", "property": "dilute substitutional solute", "of": {"solute": "Ni"}, "method": {"name": "r²SCAN supercell, relaxed in a fixed cell and corrected for its strain", "program": "dft", "known_error": "In pure non-magnetic metals, plain r²SCAN missed 22 measured heats of solution by 0.13 eV on average and up to 0.5, 32 changes of volume by 0.6 Å³ and up to 3.8, with transition metals' the worst, and 18 bindings with a vacancy by 0.07 eV and up to 0.2, and all three heats at saturation were 0.3 to 0.7 eV too high; no compound was checked; no magnet was checked in this functional."}, "notes": ["One atom of Ni took the place of one of Fe or Ge in an antiferromagnetic supercell of 64 atoms that repeats every 9.6 Å, and the atoms were relaxed in the fixed cell. Each of two unlike sites was calculated.", "The remaining notes are on the crystal's structure and ground state.", "A real form can lie above another if it is made at high pressure or temperature. DFT can also misrank two forms, as r²SCAN puts rutile above anatase, and hcp Co above bcc.", "r²SCAN puts the magnetic metals Cr, Fe and Co too low in energy beside many of their compounds, so one that has been made can seem unstable, most of all where that element is among its competing phases.", "r²SCAN can give a metal moments that are too large, or that the real one lacks, and can choose the wrong order."], "caution": "The crystal's structure or ground state is in some doubt; see the notes after the results.", "structure": {"cell": {"a": 4.723}, "sites": [["Fe", "4a", 0.1146, 0.1146, 0.1146], ["Ge", "4a", 0.4074, 0.4074, 0.4074]], "relaxed_in": "r²SCAN", "starting_structure": "a measured one from the Crystallography Open Database"}, "values": {"replaces": "Fe", "heat_of_solution_from_its_element_eV": -0.48, "chemical_potential_of_the_replaced_atom_for_that_heat_from_its_element_eV": -0.1, "heat_of_solution_at_saturation_eV": 0.04, "change_of_volume_Å3_per_solute_atom": -1.8}, "ground_state": {"method": "r²SCAN", "program": "dft", "energy_above_hull_meV_per_atom": 164, "magnetic_order": "antiferromagnetic"}, "notes_on_the_results": {"notes": ["Its heat of solution on Fe is −0.48 eV, counted from ferromagnetic fcc Ni (space group Fm-3m), so dissolving it gives off heat. By these energies the host lies above a mixture of other phases, and so can't grow in equilibrium. The conditions that those would set stand in for its growth, with a chemical potential, counted from the element at 0 K, of −0.10 eV for Fe. The heat would be 0.31 eV on Ge. At saturation the heat on Fe is 0.04 eV, with chemical potentials, counted from the elements at 0 K, of −0.53 eV for Ni and −0.10 eV for Fe, in equilibrium with elemental Ge, solid Fe₃Ge from the Materials Project and solid NiGe from the Materials Project. The higher the heat at saturation, the less dissolves. The host lies 164 meV per atom above its competing phases of other formulas, and is taken as level with them for the chemical potentials, which is a convention: setting them by the host and some of those phases could move a heat by many times that much. Such a host may gain by merely losing an atom of Fe, so this heat doesn't show that the Ni is bound in the empty site.", "With the Ni on Fe, relaxing moves the nearest atoms: 7 Ge by between 0.07 Å inwards and 0.04 Å outwards; 2 Fe by 0.05 Å outwards. The Ni ends 0.08 Å off the site, and as nearest neighbours has 7 Ge at 2.40 to 2.68 Å and 3 Fe at 2.84 to 2.87 Å. By the cell's stress and the host's bulk modulus, each atom of Ni would shrink the crystal by 1.8 Å³, or 14% of a mean atom's volume. The Ni itself has next to no moment. The cell has a net moment of 2.14 μB.", "On Ge the Ni would change the volume by −0.6 Å³, has a moment of 0.35 μB, and has 7 Fe at 2.52 to 2.74 Å and 6 Ge at 2.55 to 2.93 Å.", "No site between the atoms was calculated. Each cell was relaxed again after the Ni had been pushed 0.3 Å off its place, so that no symmetry could hold it. That gained no more than 0.02 eV. A lower form may still have been missed. Zero-point motion and the entropy of vibrations are left out.", "The remaining notes are on the crystal's structure and ground state.", "Another structure of this formula, one from the Materials Project in space group P6/mmm, lies 105 meV per atom below the crystal.", "In its magnetic order, a distortion strains the crystal by up to 1.7% and shifts atoms by up to 0.09 Å, which is averaged out in the structure that is given."]}, "run_times": {"this_property": ["Choice of a supercell: 3 s on 16 vCPUs (AMD EPYC).", "r²SCAN single point (8 atoms, 1,536 k-points, spin-polarised): 47 s on 16 vCPUs (AMD EPYC).", "r²SCAN single point, 2 runs (8 atoms, 1,536 k-points, spin-polarised): 1.9 to 2.6 min each on 4 vCPUs.", "r²SCAN single point, 6 runs (64 atoms, spin-polarised): from 2.8 min (3×3×3 k-mesh) to 14 min (192 k-points) on 16 vCPUs (AMD EPYC), summing to 38 min.", "r²SCAN relaxation in a fixed cell, 6 runs (64 atoms, 3×3×3 k-mesh, spin-polarised): from 3.3 min (4 steps) to 5.6 min (7 steps) on 16 vCPUs (AMD EPYC), summing to 27 min.", "Together these used 18 vCPU-hours.", "Its runs, timed or not, include those on the perfect crystal, but not any shared ones behind its elements' energies and its competing phases."]}}